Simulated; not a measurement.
{"material": "amorphous Nb₅₅Si₄₅ oxide", "nominal_atomic_percent": {"Nb": 16.79, "O": 69.47, "Si": 13.74}, "how_its_cells_were_made": "The learned potential PET-MAD-S 1.6 cooled 6 melts of about 99 atoms (starting temperature 4000 to 4300 K) at 87 to 94 K/ps, with its pressure corrected to DFT's, to 45% of their starting temperature, and then to 300 K in a few ps. VASP, in r²SCAN+rVV10 without spin, then relaxed each glass's atoms and volume at 0 K. Springs kept the hot anions from pairing. So fast a quench leaves more disorder than a real glass has, and the composition may really crystallise or unmix.", "cell": "Number 2 of 6. One cell's values scatter about the glass's.", "atoms_in_the_cell": {"Nb": 18, "O": 71, "Si": 13}, "structure": {"method": "A learned potential's quench, last relaxed in r²SCAN+rVV10 by our DFT code.", "cubic_cell_side_angstrom": 11.615, "positions_angstrom": {"Nb": [[7.21, 7.23, 6.84], [2.31, 2.92, 2.12], [2.19, 6.5, 7.14], [8.56, 10.37, 7.17], [11.57, 11.4, 5.48], [3.68, 5.91, 0.02], [10.23, 0.02, 1.85], [7.42, 1.98, 0.72], [5.34, 10.23, 7.32], [5.88, 9.34, 4.36], [0.8, 3.34, 6.08], [3.8, 2.86, 10.94], [1.01, 11.5, 0.06], [9.24, 4.68, 5.16], [3.9, 1.94, 7.64], [7.2, 6.8, 10.96], [2.75, 8.96, 9.63], [2.83, 11.61, 3.27]], "O": [[3.59, 6.3, 4.24], [4.49, 9.59, 5.76], [1.27, 5.84, 11.3], [7.37, 8.43, 0.27], [3.55, 4.13, 0.97], [2.37, 10.44, 10.67], [10.82, 11.4, 3.55], [8.93, 7.67, 2.12], [8.87, 6.16, 6.08], [3.54, 7.53, 10.55], [7.03, 9.33, 2.83], [1.21, 5.96, 8.66], [2.2, 10.9, 1.76], [5.54, 6.05, 11.56], [1.61, 1.53, 3.09], [4.45, 8.55, 3.24], [2.49, 2.19, 6.57], [9.53, 5.45, 3.39], [11.11, 6.37, 1.49], [6.54, 5.46, 7.15], [8.89, 1.32, 1.83], [7.64, 3.98, 4.43], [10.79, 4.24, 11.49], [0.18, 9.5, 5.31], [2.41, 1.93, 0.34], [5.41, 4.64, 3.13], [0.91, 4.14, 1.79], [3.36, 1.7, 9.41], [0.16, 0.3, 9.99], [8.97, 10.25, 1.37], [7.34, 3.66, 1.7], [4.03, 6.05, 7.44], [7.35, 7.03, 9.23], [2.05, 4.73, 6.3], [3.57, 4.61, 10.18], [11.19, 4.35, 5.12], [11.59, 3.4, 7.75], [8.67, 8.53, 7.06], [4.91, 11.24, 3.58], [11.57, 1.16, 1.05], [2.96, 3.82, 3.68], [1.87, 8.21, 3.55], [9.2, 3.38, 6.65], [10.62, 6.34, 10.0], [5.49, 2.53, 11.37], [3.21, 6.78, 1.68], [3.97, 1.55, 2.43], [9.46, 4.07, 9.18], [4.83, 0.52, 6.96], [7.01, 10.91, 8.11], [6.25, 2.06, 3.51], [8.17, 1.96, 10.8], [0.27, 11.55, 7.38], [9.79, 10.61, 8.61], [8.5, 5.48, 11.25], [1.93, 11.24, 4.8], [4.94, 3.5, 7.93], [10.94, 7.62, 3.8], [4.73, 4.31, 5.57], [9.98, 1.53, 8.46], [11.43, 10.32, 0.67], [1.05, 7.1, 5.77], [0.95, 8.2, 10.06], [0.2, 1.68, 5.31], [6.95, 10.27, 5.65], [9.65, 11.3, 5.96], [6.53, 7.65, 5.13], [4.18, 9.99, 8.77], [6.26, 0.5, 1.37], [2.4, 8.26, 7.86], [5.98, 8.38, 7.58]], "Si": [[10.12, 6.77, 2.72], [9.99, 3.07, 8.02], [9.82, 4.98, 10.43], [5.45, 0.91, 2.7], [0.62, 8.13, 4.6], [10.89, 0.2, 8.65], [0.59, 6.66, 9.98], [8.09, 8.96, 1.66], [0.19, 5.14, 0.77], [6.68, 3.62, 3.19], [3.26, 7.48, 3.16], [5.06, 4.86, 7.04], [4.16, 4.79, 4.15]]}}, "density": {"method": "The volume that VASP's r²SCAN+rVV10 gave after the learned potential's quench.", "known_error": "It was 4% from the measured density (root mean square) in 45 oxide glasses and dense films.", "g_per_cm3": 3.36}, "thermal_conductivity": {"method": "Calculated by the harmonic theory of Allen and Feldman, in r²SCAN+rVV10 without spin, by our plane-wave PAW DFT code. That relaxed the cell's atoms again at its volume, to 0.003 eV/Å, and found its force constants by perturbation theory, at 500 eV and Γ. They were interpolated to 4×4×4 wavevectors, with the long-ranged forces of the Born charges. A mode's diffusivity sums its couplings to the others by the heat flux, and we gave that sum's delta function a Gaussian's standard deviation of 1.2 meV, which is four spacings of the lower half of the modes. The modes have Bose–Einstein statistics, and the structure is frozen at every temperature. Anharmonicity, the long free paths of sound waves, any electrons' heat and a film's interfaces are left out.", "known_error": "It usually reads low, and it failed its check on films. For about 55 bulk oxide glasses at room temperature, it gave a median 0.8 of the measured value, and 0.65 to 1.1 for eight in ten. About a quarter of those were measured as diffusivities, which we multiplied by our own heat capacities. For 19 oxide and nitride films the median was 0.8 too, but that range was 0.5 to 1.6, and it predicted the changes between one laboratory's films no better than assuming none. In–Zn and In–Ga–Zn oxides read 0.45 to 0.75, and no oxide of Hf or Zr could be checked. Other temperatures are nearly unchecked, and the cold values can be much lower still, as Si₃N₄'s was at 100 K.", "cautions": ["Some of these results are doubtful; see the notes after them."], "at_300_k_w_per_m_k": 0.721, "along_x_y_and_z_at_300_k_w_per_m_k": [0.718, 0.718, 0.727], "by_temperature_w_per_m_k": {"100 K": 0.397, "150 K": 0.523, "200 K": 0.609, "250 K": 0.672, "300 K": 0.721, "400 K": 0.789, "500 K": 0.831, "600 K": 0.858}, "notes_on_the_results": {"cautions": ["In this cell, some interpolated modes away from Γ are imaginary, and are left out."]}}, "dielectric_response": {"method": "Perturbation theory in r²SCAN+rVV10 by our DFT code, on a shifted 2×2×2 mesh, with the ions' part from the harmonic modes at Γ. One soft mode can dominate that part in a cell.", "known_error": "These weren't themselves checked against measurements. In 356 oxide cells both constants were a median 2% above those of a method in VASP, whose static constant erred by about 25% against measured oxides. That one was 1.6 to 1.8 times too high for five of nine films with much La or Zr, and only 0.4 to 0.6 of the four highest measured constants, those of Nb₂O₅, SrTa₂O₆, LaLuO₃ and a bismuth borate.", "electronic_dielectric_constant": 3.35, "static_dielectric_constant": 13.7, "mean_born_charges_e": {"Nb": 5.73, "O": -2.14, "Si": 3.75}}, "run_times": ["r²SCAN+rVV10 relaxation, perturbation theory with a field and Allen–Feldman sums in our DFT code (102 atoms): 591 s on 16 vCPUs (AMD EPYC)."]}